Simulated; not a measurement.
{"formula": "Yb2IrIn8", "space_group": "P4/mmm", "property": "shifts of the vibrations at Γ with pressure", "method": {"name": "harmonic modes at Γ, from force constants by perturbation theory in r²SCAN, in cells with 2% less and more volume, with the shape and atoms relaxed", "program": "The DFT code, with our own scripts for the modes and their slopes", "known_error": "In our only test on a metal, Sb, the slope was nearly twice the measured one, while in 14 insulators without moments, half of 62 measured slopes, all under 10 cm⁻¹ per GPa, were met within 0.4."}, "notes": ["A Grüneisen parameter is −d ln ν/d ln V, and a slope is that times the frequency over the bulk modulus, both at zero pressure and 0 K.", "In our tests, two codes' Grüneisen parameters differed by up to 0.15 for lines above 170 cm⁻¹, and mostly by up to 0.4 for those from 90 to 150, and none under 90 was compared. For a line near 90 cm⁻¹ that pressure softens fast, they were −5.9 and −4.4.", "In our tests on 20 non-magnetic metals in r²SCAN, 1.5 times the k-points along each axis changed the highest line's Grüneisen parameter by 3% or less in 18, and by 10 and 14% in the other two.", "The k-points can move a metal's low modes far: in our tests a denser mesh raised one by half in one metal, and made a large imaginary one real in another.", "The values leave out spin–orbit coupling.", "The remaining notes are on the crystal's structure and ground state.", "r²SCAN binds trivalent Yb too weakly, by about 0.6 eV for each Yb atom beyond its usual error, and divalent YbCl₂ by 0.4, in our tests against measurement. It also puts Yb's filled 4f levels too high, which narrows the gap of a compound of divalent Yb or closes it."], "caution": "Some of these results are doubtful; see the notes after them.", "structure": {"cell": {"a": 4.617, "c": 12.083}, "sites": [["Yb", "2g", 0, 0, 0.3077], ["Ir", "1a", 0, 0, 0], ["In", "2e", 0, 0.5, 0.5], ["In", "2h", 0.5, 0.5, 0.3079], ["In", "4i", 0, 0.5, 0.124]], "relaxed_in": "r²SCAN", "starting_structure": "a calculated one from the Materials Project"}, "values": {"highest_mode_slope_cm-1_per_GPa": 4.9, "highest_mode_gruneisen_parameter": 1.8, "least_gruneisen_parameter_of_modes_from_50_cm-1": 1.0, "modes": [{"frequency_cm-1": 50, "symmetry": "Eg", "allowed_in": "Raman", "gruneisen_parameter": 1.8, "slope_cm-1_per_GPa": 1.4, "kinetic_energy_and_motion": "In 73%, Yb 27%"}, {"frequency_cm-1": 51, "symmetry": "Eu", "allowed_in": "infrared", "gruneisen_parameter": 2.4, "slope_cm-1_per_GPa": 1.9, "kinetic_energy_and_motion": "In 77%, Ir 20%"}, {"frequency_cm-1": 75, "symmetry": "A2u", "allowed_in": "infrared", "gruneisen_parameter": 2.4, "slope_cm-1_per_GPa": 2.8, "kinetic_energy_and_motion": "In 51%, Ir 29%, Yb 20%"}, {"frequency_cm-1": 80, "symmetry": "Eg", "allowed_in": "Raman", "gruneisen_parameter": 2.1, "slope_cm-1_per_GPa": 2.6, "kinetic_energy_and_motion": "In 72%, Yb 28%"}, {"frequency_cm-1": 80, "symmetry": "Eu", "allowed_in": "infrared", "gruneisen_parameter": 2.4, "slope_cm-1_per_GPa": 3.0, "kinetic_energy_and_motion": "In 73%, Yb 19%"}, {"frequency_cm-1": 83, "symmetry": "B2u", "allowed_in": "neither Raman nor infrared", "gruneisen_parameter": 2.4, "slope_cm-1_per_GPa": 3.1, "kinetic_energy_and_motion": "In 100%"}, {"frequency_cm-1": 86, "symmetry": "A1g", "allowed_in": "Raman", "gruneisen_parameter": 2.2, "slope_cm-1_per_GPa": 2.9, "kinetic_energy_and_motion": "Yb 84%, In 16%"}, {"frequency_cm-1": 88, "symmetry": "Eu", "allowed_in": "infrared", "gruneisen_parameter": 1.7, "slope_cm-1_per_GPa": 2.2, "kinetic_energy_and_motion": "In 79%, Yb 18%"}, {"frequency_cm-1": 90, "symmetry": "A2u", "allowed_in": "infrared", "gruneisen_parameter": 2.4, "slope_cm-1_per_GPa": 3.3, "kinetic_energy_and_motion": "In 74%, Yb 25%"}, {"frequency_cm-1": 91, "symmetry": "A1g", "allowed_in": "Raman", "gruneisen_parameter": 2.3, "slope_cm-1_per_GPa": 3.2, "kinetic_energy_and_motion": "In 88%"}, {"frequency_cm-1": 95, "symmetry": "B2u", "allowed_in": "neither Raman nor infrared", "gruneisen_parameter": 2.1, "slope_cm-1_per_GPa": 3.1, "kinetic_energy_and_motion": "In 100%"}, {"frequency_cm-1": 103, "symmetry": "Eu", "allowed_in": "infrared", "gruneisen_parameter": 1.5, "slope_cm-1_per_GPa": 2.4, "kinetic_energy_and_motion": "In 82%, Ir 18%"}, {"frequency_cm-1": 115, "symmetry": "Eg", "allowed_in": "Raman", "gruneisen_parameter": 1.9, "slope_cm-1_per_GPa": 3.3, "kinetic_energy_and_motion": "In 65%, Yb 35%"}, {"frequency_cm-1": 120, "symmetry": "A2u", "allowed_in": "infrared", "gruneisen_parameter": 2.4, "slope_cm-1_per_GPa": 4.5, "kinetic_energy_and_motion": "In 65%, Yb 28%"}, {"frequency_cm-1": 124, "symmetry": "Eu", "allowed_in": "infrared", "gruneisen_parameter": 2.1, "slope_cm-1_per_GPa": 4.1, "kinetic_energy_and_motion": "In 60%, Yb 34%"}, {"frequency_cm-1": 137, "symmetry": "A2u", "allowed_in": "infrared", "gruneisen_parameter": 2.2, "slope_cm-1_per_GPa": 4.6, "kinetic_energy_and_motion": "Ir 48%, In 47%"}, {"frequency_cm-1": 143, "symmetry": "B1g", "allowed_in": "Raman", "gruneisen_parameter": 1.0, "slope_cm-1_per_GPa": 2.1, "kinetic_energy_and_motion": "In 100%"}, {"frequency_cm-1": 150, "symmetry": "Eg", "allowed_in": "Raman", "gruneisen_parameter": 1.8, "slope_cm-1_per_GPa": 4.2, "kinetic_energy_and_motion": "In 90%"}, {"frequency_cm-1": 164, "symmetry": "A1g", "allowed_in": "Raman", "gruneisen_parameter": 1.1, "slope_cm-1_per_GPa": 2.7, "kinetic_energy_and_motion": "In 96%"}, {"frequency_cm-1": 176, "symmetry": "Eu", "allowed_in": "infrared", "gruneisen_parameter": 1.8, "slope_cm-1_per_GPa": 4.9, "kinetic_energy_and_motion": "In 66%, Ir 31%"}], "bulk_modulus_GPa": 65, "percent_change_of_axes_for_1_percent_of_volume": {"a": 0.32, "c": 0.36}}, "ground_state": {"method": "r²SCAN", "program": "dft", "energy_above_hull_meV_per_atom": 1, "magnetic_order": "none"}, "notes_on_the_results": {"notes": ["If it's really a metal, free electrons largely hide the infrared lines.", "A separate calculation of its harmonic spectrum, by frozen waves, found no imaginary mode at its own wavevectors.", "The remaining notes are on the crystal's structure and ground state.", "Spin–orbit coupling takes the ground state's density of states at the Fermi level from 0.37 to 0.51 per eV per atom."]}, "run_times": {"this_property": ["r²SCAN relaxation in a fixed cell, 5 runs (11 atoms, 324 k-points): from 21 s (1 step) to 34 s (4 steps) on 16 vCPUs (Intel Xeon), summing to 2.1 min.", "r²SCAN DFPT Γ-point phonons with their ground state, 3 runs (11 atoms, 324 k-points): 39 to 49 min each on 16 vCPUs (Intel Xeon), summing to 2.2 h.", "Together these used 36 vCPU-hours."]}}